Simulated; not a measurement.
{"formula": "ScZr2Ni", "space_group": "Cmcm", "property": "Bader charges", "method": {"name": "r²SCAN, with Bader's analysis of the density", "program": "our DFT code", "known_error": "In our tests on over 100 crystals, our DFT code's and VASP's mean charges of an element differed by 0.01 e in the median, and by about 0.3 e at most, in perchlorates, where our DFT code's match a calculation with all the electrons."}, "notes": ["A Bader charge is not an oxidation state: in a salt it's usually smaller, and in an alloy it also counts how the atoms share the space.", "Our own script averages the atoms' charges, and gives any maximum of the density on a bond between two like atoms of a non-metal or metalloid to those atoms.", "Electrons between the atoms, as in an electride, count as an atom's unless the density has a maximum there."], "structure": {"cell": {"a": 3.239, "b": 10.584, "c": 9.285}, "sites": [["Sc", "4c", 0, 0.0788, 0.25], ["Zr", "8f", 0, 0.3657, 0.0525], ["Ni", "4c", 0, 0.7773, 0.25]], "relaxed_in": "r²SCAN", "starting_structure": "a calculated one from the Alexandria database"}, "values": {"mean_charges_e": {"Sc": 1.34, "Zr": 0.29, "Ni": -1.91}, "mean_basin_volumes_Å3": {"Sc": 12.9, "Zr": 22.2, "Ni": 22.2}}, "ground_state": {"method": "r²SCAN", "program": "our DFT code", "energy_above_hull_meV_per_atom": 52, "magnetic_order": "none"}, "run_times": {"this_property": ["Our DFT code, r²SCAN single point with Bader charges (8 atoms, 600 k-points): 33 s on 4 vCPUs (AMD EPYC)."]}}